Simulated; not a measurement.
{"step": "AlI* + H* → Al* + HI*", "face": "Ni₂Al₃(10-11)", "about": "Part of a network of reactions for the thermal atomic layer deposition of Ni2Al3 on itself. The slab was cut from the crystal at rev-vdW-DF2's lattice (a = 4.023, c = 4.895 Å), and is 8.5 Å thick, with its lowest 56% of atoms held and Al outermost. In rev-vdW-DF2 it had the lowest surface energy of 27 endings of 9 low-index faces that aren't polar, each in its smallest cell, at chemical potentials midway between those of the film's equilibria with its two neighbouring solids. In rev-vdW-DF2's tests of this slab with Cl, CO and an adatom, a finer k-mesh than the energies' moved an energy of adsorption by up to 0.01 eV (0.9%), a wider cell (where the site was the same) by 0.01 eV (0.9%), and more held layers by 0.04 eV (2.9%), where the percentages are of those energies' mean size.", "method": "Plane-wave PAW DFT in our DFT code. rev-vdW-DF2 made the structures and vibrations, from starts that learned potentials proposed, and r²SCAN+rVV10, optB88-vdW and RPBE are single points on those structures. optB88-vdW is close kin to rev-vdW-DF2, so their agreement shows little, and RPBE has no dispersion, so it binds large fragments too weakly. A star marks what is adsorbed. Each fragment is alone in its cell on a clean face, where a film that grows is crowded and rough. Energies are electronic, with no zero-point energy unless they say so. The slab is Al60Ni30, with its lowest 50 atoms held, in a cell of 1.21 nm² by 25 Å, with a dipole correction. Its k-mesh is 2×2 shifted for structures and 3×3 for energies, which are extrapolated from a Gaussian smearing of 0.2 eV. Each energy had a search for lower electronic states. rev-vdW-DF2's also tested for a magnet, and the other methods have spin only where it found one. Reactants and products are each at their lowest found, and apart, from runs that aren't among those timed here.", "search": "The learned potential PET-MAD began 36 scans and 80 guesses with the bonds half made, and refined the lowest.", "known_errors": ["Against 9 binding energies of H, O and small molecules on Ru, Rh and Ir, derived from measurements, the mean absolute error was 0.33 eV (29% of the mean size) in rev-vdW-DF2, 0.49 (43%) in r²SCAN+rVV10, 0.33 (29%) in optB88-vdW and 0.29 (25%) in RPBE. In rev-vdW-DF2, all of them were too strong. RPBE's error is mostly that of NH₃ and two alkanes, which it binds too weakly or not at all. In rev-vdW-DF2, 7 differences between them of over 0.2 eV (0.61 on average) were 25% off, and 100% had the right sign. So rev-vdW-DF2 missed our pass mark (0.2 eV and 25%, with differences under 50% off and 85% right in sign). Trends between faces are barely tested. No measured case had a halogen, a precursor or a large ligand, or was on Mo or a compound.", "In all 26 whole reactions that were checked against tabulated enthalpies (of metal halides, carbonyls and RuO₄), all four methods put the way from the gaseous precursor to the film too far uphill, by a mean 1.6 to 1.9 eV a molecule (47% to 57% of the mean size). Their spread doesn't show this error, and how it's shared among the steps is unknown.", "A random 162 steps were searched again on PET-MAD alone, about three times as hard and from another seed. In rev-vdW-DF2 its top was over 0.1 eV lower (about 14% of a typical barrier) in 24, and that much higher in 11. Only 10 of the lower ones were converged saddles that lead to the products, and those were at most 0.5 eV lower.", "As a test of the program alone, VASP made r²SCAN+rVV10 single points on the same structures for 1099 steps of smaller fragments without spin. Its barriers differed from our DFT code's by a mean 0.004 eV (0.6% of their mean size), and by at most 0.03."], "outcome": "Its barrier is unknown, which doesn't show that the step is slow. The search with the potential found no path from these reactants to these products.", "reaction_energy_eV": {"rev-vdW-DF2": 1.74, "r²SCAN+rVV10": 1.94, "optB88-vdW": 1.83, "RPBE": 1.97, "range": "0.23 eV, 12% of their mean size (0.20 eV without RPBE)", "signs": "agree"}, "run_times": ["a search for a fragment's poses with the learned potential PET-MAD (92 atoms): 227 s on 16 vCPUs (Intel Xeon).", "a search for a step's saddles with the learned potential PET-MAD (93 atoms): 1,969 s on 16 vCPUs (AMD EPYC)."]}